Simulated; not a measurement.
{"formula": "Mg2CrV3O11", "space_group": "P-1", "property": "electric field gradients and quadrupole couplings", "method": {"name": "r²SCAN+U (U = 1 eV on Cr and 1 eV on V)", "program": "dft", "known_error": "In our tests on 74 crystals, none a known magnet or with a U, 83 quadrupole couplings lay typically 10% from the measured ones, but small ones can be far off, and in four salts with nearly degenerate d orbitals Fe's Mössbauer splittings were mostly 1.6 to 3 times too large."}, "notes": ["The gradients are for atoms at rest. Vzz is the tensor's principal value of largest size. A coupling is the size of eQVzz/h, for the isotope's tabulated quadrupole moment Q (Stone, IAEA, INDC(NDS)-0833, 2021). A site's number counts its element's sites in the structure's order.", "The gradients are those of the magnetic state, whose order, uneven filling of the orbitals or slight distortion can give a site a gradient or an asymmetry that the structure's symmetry forbids. Where it makes a site's atoms differ, the largest is given. An NQR line leaves out the hyperfine field of that order, which would split it.", "The remaining notes are on the crystal's structure and ground state.", "In our tests on oxides, the gap in r²SCAN with a U missed measured ones by 0.5 eV on average, and was about as often too wide as too narrow.", "r²SCAN+U can choose the wrong magnetic order, or give one to a crystal that really has none."], "caution": "Some of these results are doubtful; see the notes after them.", "values": {"sites": {"Mg1": {"Vzz_1e21_V_per_m2": -0.88, "asymmetry": 0.5, "isotope": "25Mg", "quadrupole_coupling_size_MHz": 4.26, "highest_NQR_line_MHz": 1.22}, "Mg2": {"Vzz_1e21_V_per_m2": 1.32, "asymmetry": 0.42, "isotope": "25Mg", "quadrupole_coupling_size_MHz": 6.37, "highest_NQR_line_MHz": 1.85}, "Cr": {"Vzz_1e21_V_per_m2": -2.52, "asymmetry": 0.26, "isotope": "53Cr", "quadrupole_coupling_size_MHz": 9.12, "highest_NQR_line_MHz": 4.62}, "V1": {"Vzz_1e21_V_per_m2": 4.11, "asymmetry": 0.71, "Vzz_axis": "at 61° to its shortest bond (to O)", "isotope": "51V", "quadrupole_coupling_size_MHz": 5.16, "highest_NQR_line_MHz": 1.05}, "V2": {"Vzz_1e21_V_per_m2": 3.68, "asymmetry": 0.46, "Vzz_axis": "at 66° to its shortest bond (to O)", "isotope": "51V", "quadrupole_coupling_size_MHz": 4.63, "highest_NQR_line_MHz": 0.971}, "V3": {"Vzz_1e21_V_per_m2": -3.24, "asymmetry": 0.53, "Vzz_axis": "at 89° to its shortest bond (to O)", "isotope": "51V", "quadrupole_coupling_size_MHz": 4.07, "highest_NQR_line_MHz": 0.847}, "O1": {"Vzz_1e21_V_per_m2": 2.96, "asymmetry": 0.62, "isotope": "17O", "quadrupole_coupling_size_MHz": 1.83, "highest_NQR_line_MHz": 0.516}, "O2": {"Vzz_1e21_V_per_m2": -2.38, "asymmetry": 0.89, "isotope": "17O", "quadrupole_coupling_size_MHz": 1.47, "highest_NQR_line_MHz": 0.396}, "O3": {"Vzz_1e21_V_per_m2": -3.08, "asymmetry": 0.89, "isotope": "17O", "quadrupole_coupling_size_MHz": 1.91, "highest_NQR_line_MHz": 0.513}, "O4": {"Vzz_1e21_V_per_m2": -2.39, "asymmetry": 0.35, "isotope": "17O", "quadrupole_coupling_size_MHz": 1.48, "highest_NQR_line_MHz": 0.434}, "O5": {"Vzz_1e21_V_per_m2": 4.37, "asymmetry": 0.42, "isotope": "17O", "quadrupole_coupling_size_MHz": 2.71, "highest_NQR_line_MHz": 0.787}, "O6": {"Vzz_1e21_V_per_m2": 4.08, "asymmetry": 0.78, "isotope": "17O", "quadrupole_coupling_size_MHz": 2.53, "highest_NQR_line_MHz": 0.694}, "O7": {"Vzz_1e21_V_per_m2": -1.97, "asymmetry": 0.62, "isotope": "17O", "quadrupole_coupling_size_MHz": 1.22, "highest_NQR_line_MHz": 0.343}, "O8": {"Vzz_1e21_V_per_m2": -3.97, "asymmetry": 0.34, "isotope": "17O", "quadrupole_coupling_size_MHz": 2.46, "highest_NQR_line_MHz": 0.722}, "O9": {"Vzz_1e21_V_per_m2": -4.71, "asymmetry": 0.61, "isotope": "17O", "quadrupole_coupling_size_MHz": 2.91, "highest_NQR_line_MHz": 0.822}, "O10": {"Vzz_1e21_V_per_m2": 3.77, "asymmetry": 0.76, "isotope": "17O", "quadrupole_coupling_size_MHz": 2.34, "highest_NQR_line_MHz": 0.642}, "O11": {"Vzz_1e21_V_per_m2": 3.13, "asymmetry": 0.36, "isotope": "17O", "quadrupole_coupling_size_MHz": 1.94, "highest_NQR_line_MHz": 0.568}}}, "structure": {"cell": {"a": 6.404, "b": 6.803, "c": 10.067, "alpha": 97.47, "beta": 103.43, "gamma": 101.78}, "sites": [["Mg", "2i", 0.1835, 0.3803, 0.3394], ["Mg", "2i", 0.2302, 0.9924, 0.728], ["Cr", "2i", 0.3084, 0.3246, 0.9911], ["V", "2i", 0.2596, 0.8292, 0.0353], ["V", "2i", 0.3087, 0.9276, 0.3804], ["V", "2i", 0.3269, 0.5141, 0.7144], ["O", "2i", 0.0016, 0.2798, 0.9804], ["O", "2i", 0.1155, 0.0655, 0.3366], ["O", "2i", 0.1567, 0.6817, 0.7235], ["O", "2i", 0.197, 0.6827, 0.3461], ["O", "2i", 0.2572, 0.2982, 0.7873], ["O", "2i", 0.2805, 0.0287, 0.9441], ["O", "2i", 0.3074, 0.4338, 0.5496], ["O", "2i", 0.3724, 0.9867, 0.568], ["O", "2i", 0.3745, 0.6222, 0.9911], ["O", "2i", 0.3896, 0.3705, 0.2045], ["O", "2i", 0.3926, 0.9352, 0.2025]], "relaxed_in": "r²SCAN+U (U = 1 eV on Cr and 1 eV on V)", "starting_structure": "a calculated one from the Open Quantum Materials Database"}, "ground_state": {"method": "r²SCAN+U", "program": "dft", "energy_above_hull_meV_per_atom": 3, "magnetic_order": "antiferromagnetic"}, "notes_on_the_results": {"notes": ["By Löwdin's projections, V1's d orbitals hold 3.22 electrons, and dxy + dx²−y² − (dxz + dyz)/2 − dz² is +0.06, with z along the axis of Vzz; V2's d orbitals hold 3.19 electrons, and dxy + dx²−y² − (dxz + dyz)/2 − dz² is +0.15, with z along the axis of Vzz; V3's d orbitals hold 3.22 electrons, and dxy + dx²−y² − (dxz + dyz)/2 − dz² is −0.03, with z along the axis of Vzz. These counts move charge from anions to cations, so they compare only between sites with like neighbours, and to about 0.03 electron. A positive imbalance makes Vzz more positive, but uneven p orbitals, which aren't counted, often outweigh it.", "Where the asymmetry is near 1, Vzz's sign and axis say little."]}, "run_times": {"this_property": ["r²SCAN+U single point with electric field gradients (68 atoms, 60 k-points, spin-polarised): 5.9 min on 16 vCPUs (AMD EPYC).", "r²SCAN+U single point (68 atoms, 60 k-points, spin-polarised): 7.7 min on 16 vCPUs (AMD EPYC).", "Together these used 3.6 vCPU-hours."]}}